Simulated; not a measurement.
{"formula": "BaCaMgTe3", "space_group": "Cmcm", "property": "band gap", "method": {"name": "HSE06, without phonons or spin–orbit coupling, but for the values that name the coupling", "program": "dft", "known_error": "In our tests on 150 semiconductors to which it gave 1 to 4 eV, HSE06 missed the measured gap by 0.3 eV on average, and was up to about 1 eV too narrow in ionic ones."}, "notes": ["The change that spin–orbit coupling makes to the gap is from HSE06 made self-consistent with it.", "In our tests on 16 gaps under 4 eV, HSE06 with the coupling was 0.2 eV narrower than measured on average, and it can be 1 eV narrower in an ionic crystal.", "Coordinates of k are in the reciprocal axes of the conventional cell."], "structure": {"cell": {"a": 4.603, "b": 15.197, "c": 11.706}, "sites": [["Ba", "4c", 0, 0.247, 0.25], ["Ca", "4a", 0, 0, 0], ["Mg", "4c", 0, 0.5295, 0.25], ["Te", "4c", 0, 0.9222, 0.25], ["Te", "8f", 0, 0.3612, 0.563]], "relaxed_in": "r²SCAN+rVV10", "starting_structure": "a calculated one from the Open Quantum Materials Database"}, "values": {"band_gap_eV": 2.18, "gap_type": "indirect", "valence_top_at": "Γ", "conduction_bottom_at": "zone-boundary point k = (0, 1, 0)", "least_direct_gap_eV": 2.3, "least_direct_gap_at": "zone-boundary point k = (0, 1, 0)", "band_gap_with_spin_orbit_eV": 1.92, "least_direct_gap_with_spin_orbit_eV": 2.17}, "ground_state": {"method": "r²SCAN+rVV10", "program": "dft", "energy_above_hull_meV_per_atom": 24, "band_gap_eV": 1.84, "band_gap_with_spin_orbit_eV": 1.61, "magnetic_order": "none"}, "run_times": {"this_property": ["HSE06 single point with band energies (12 atoms, 24 k-points, bands at 2 k-points): 24 s on 16 vCPUs (AMD EPYC).", "HSE06 single point (12 atoms, 12 k-points): 11 s on 16 vCPUs (AMD EPYC).", "HSE06+SOC single point (12 atoms, 12 k-points): 78 s on 16 vCPUs (AMD EPYC).", "Together these used 30 vCPU-minutes."]}}